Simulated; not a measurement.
{"formula": "CaLaN", "space_group": "P3m1", "property": "optical response and colour of a metal", "method": {"name": "r²SCAN+rVV10", "program": "dft", "known_error": "In our tests on 21 metals, its reflectance near 633 nm missed the measured one by 4 percentage points in the median, but by 19 to 28 in copper, TiN and AuAl₂, and in an earlier test by 38 in VN."}, "notes": ["The spectrum is that of independent particles, without local fields or spin–orbit coupling. The free electrons' damping isn't calculated, but taken as 0.1 eV. The transitions between bands are smeared by 0.1 eV, and their lifetimes, which would smooth peaks and dips, are left out.", "A reflectance is a flat surface's at normal incidence, and the colour is that of its mirror reflection in daylight. They and ε are means over polarisations. The film is free-standing and has that mean ε, and the sunlight is AM1.5G. The sphere is far smaller than the wavelength, and a value for a range is a mean over photon energy. The dip is the lowest clear local minimum from 390 to 750 nm, and its place is only rough.", "Local fields would change ε most for light polarised perpendicular to its layers. r²SCAN+rVV10 misplaces the f levels of La, so the transitions from or to them are unreliable.", "The lowest plasmon is taken as the first energy at which ε₁ rises through zero with an ε₂ under 2, or under 5 if that zero is sharp. The strongest peak of energy loss can lie far higher."], "caution": "The crystal's structure or ground state is in some doubt; see the notes after the results.", "structure": {"cell": {"a": 3.606, "c": 6.44}, "sites": [["Ca", "1a", 0, 0, 0], ["La", "1b", "1/3", "2/3", 0.4321], ["N", "1c", "2/3", "1/3", 0.2276]], "relaxed_in": "r²SCAN+rVV10", "starting_structure": "a calculated one from the Alexandria database"}, "values": {"unscreened_plasma_energy_of_free_electrons_eV": 1.76, "polarisation_of_plasmon_and_onset": "none, as they are those of the mean ε", "lowest_plasmon_eV": 6.24, "interband_onset_eV": null, "reflectance_percent": {"450 nm": 16, "550 nm": 25, "633 nm": 36, "650 nm": 38}, "permittivity_at_633_nm": {"ε1": -0.05, "ε2": 5.6}, "dip_in_reflectance": {"wavelength_nm": 440, "reflectance_percent": 16}, "interband_ε2": {"0.5 eV": 32, "0.75 eV": 38, "1 eV": 26, "1.25 eV": 13, "1.5 eV": 8.8, "2 eV": 5.5, "3 eV": 1.4, "5 eV": 4.7}, "plasmonic_quality_−ε1/ε2_at_633_nm": 0.01, "colour_CIELAB": {"L*": 58, "a*": 9, "b*": 19, "C*": 22}, "sunlight_absorbed_by_an_opaque_piece_percent": 58, "daylight_through_a_10_nm_film_percent": 65, "width_of_hyperbolic_range_eV": 0.0, "absorption_of_a_small_sphere_in_water_um2_per_um3": {"400 to 700 nm": 21, "700 to 1350 nm": 12}, "mean_interband_ε2_from_800_to_2500_nm": 24}, "ground_state": {"method": "r²SCAN+rVV10", "program": "dft", "energy_above_hull_meV_per_atom": 106, "magnetic_order": "none"}, "notes_on_the_results": {"notes": ["The free electrons' plasma energy is 1.76 eV (1.7 across c and 1.8 along c). The mean ε₁ first rises through zero at 0.22 eV, but with an ε₂ of 35 that is too damped to count as a plasmon. The lowest zero that is sharp, or has little loss, is the plasmon at 6.24 eV. By axis, the lowest plasmons are: 6.25 eV (a zero at 0.22 eV is too damped) across c and 7.39 eV (a zero at 0.23 eV is too damped) along c.", "Up to 8 eV, the mean ε₂ of the transitions between bands has local peaks of 41 at 0.7 eV, 12 at 3.6 eV and 3.9 at 6.7 eV. It is already over 1 at 0.3 eV, the lowest energy that is looked at, so no onset is given. A clear window, in which it stays under 1 just above the plasmon, is looked for only where the plasmon lies under 5 eV.", "At 633 nm, by axis, ε is −1.4 + 4.7i across c and 2.7 + 7.4i along c. Depending on the polarisation, it reflects 38% across c and 32% along c, a contrast of 6 points.", "Between 0.5 and 5 eV, a small sphere of it in water absorbs with its most prominent peak at 2.10 eV, where its cross-section for each volume is 32 μm² per μm³ and ε is −0.80 + 3.9i for the polarisation that absorbs most. By 5 eV that cross-section has risen further, to 58. The sphere's plasmon needs ε₁ near −3.5 and a small ε₂.", "From 0.80 eV to 2.21 eV, ε₁ is negative for one polarisation and positive for another, and that is the widest of several such stretches. But to count as hyperbolic it has to be larger in size than ε₂ in both, and no such range is 0.05 eV wide. Within that stretch it comes nearest at 1.84 eV, where ε is −2.5 + 5.5i across c and 3.0 + 6.8i along c.", "The remaining notes are on the crystal's structure and ground state.", "Another structure of this formula, one from Alexandria in space group P4/nmm, lies 49 meV per atom below the crystal."]}, "run_times": {"this_property": ["r²SCAN+rVV10 single point with independent-particle optics (3 atoms, 972 k-points, 52 bands, k·p interpolation between the k-points): 60 s on 4 vCPUs (Intel Xeon)."]}}